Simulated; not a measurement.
{"formula": "VNi3Ir", "space_group": "Cm", "property": "magnetic ground state among collinear orders", "method": {"name": "r²SCAN", "program": "dft", "known_error": "On metals of V to Ni other than oxides and halides in our tests, it told rightly whether a magnet has a net moment or is an antiferromagnet in 82 of 96, made strong magnets' net moments 14% too large on average, and gave moments to 13 of 22 that have no magnetic order. Its competing phases and elements may have used any of our builds. Put on one zero, their energies agreed within 0.13 meV per atom in nine of ten, but about one magnetic run in fifty ended in another state."}, "notes": ["The moments are spins alone, and a site's is that within a sphere whose radius is about 0.4 of its atom's shortest bond.", "A label such as Ni1 counts that element's sites, in the structure's order.", "The values with spin–orbit coupling rest on a further run, with no atom moved and the spins started along c. All the others leave it out.", "Moments that are too large can reverse the polarisation's sign, as they do in iron.", "In our tests r²SCAN made most magnetic metals' net moments too large, a few by over half. A weak moment can be several times too large, and even a large one may not be real."], "caution": "Some of these results are doubtful; see the notes after them.", "values": {"magnetic_order": "ferromagnetic", "kind_of_order_is_decided_in_this_method": true, "net_moment_μB_per_formula_unit": 1.55, "magnetisation_T": 0.31, "site_moments_μB": {"V": -0.09, "Ni1": 0.54, "Ni2": 0.51, "Ni3": 0.47, "Ir": 0.23}, "spin_polarisation_at_fermi_level_percent": -50, "with_spin_orbit": {"sizes_of_spin_moments_μB": {"Ni": 0.48, "Ir": 0.21}, "net_spin_moment_μB_per_formula_unit": 1.48}, "without_it_on_the_same_k_points": {"sizes_of_spin_moments_μB": {"Ni": 0.51, "Ir": 0.23}, "net_spin_moment_μB_per_formula_unit": 1.55}, "list_of_orders": [{"order": "parallel spins", "energy_meV_per_magnetic_atom": 0}, {"order": "spins opposed in none of the Ni1–Ni3 pairs at 2.49 Å, all of the Ni1–Ni2 pairs at 2.66 Å and all of the Ni1–Ni3 pairs at 3.72 Å (0.3 μB on Ni and 0.1 μB on Ir)", "energy_meV_per_magnetic_atom": 18.8}, {"order": "spins opposed in half of the Ni1–Ni3 pairs at 2.49 Å, all of the Ni1–Ni2 pairs at 2.66 Å and all of the Ni1–Ni3 pairs at 3.72 Å (0.2 μB on Ni and no moment on Ir)", "energy_meV_per_magnetic_atom": 22}]}, "structure": {"cell": {"a": 8.013, "b": 3.59, "c": 5.657, "beta": 133.85}, "sites": [["V", "2a", 0, 0, 0], ["Ni", "2a", 0.1911, 0, 0.5831], ["Ni", "2a", 0.4017, 0, 0.208], ["Ni", "2a", 0.7966, 0, 0.4], ["Ir", "2a", 0.5979, 0, 0.8036]], "relaxed_in": "r²SCAN", "starting_structure": "a calculated one from the Alexandria database"}, "ground_state": {"method": "r²SCAN", "program": "dft", "energy_above_hull_meV_per_atom": 56}, "notes_on_the_results": {"notes": ["By their coarse meshes of k-points, the list's energies can be several meV off.", "The polarisation is averaged over about 0.1 eV, and is negative since it favours the minority spin.", "This is the lowest state found from 34 collinear starts. The list's distances and energies, per Ni, are from rougher runs with fewer k-points, on the structure relaxed from parallel spins. With the two compared states relaxed and with the full k-points, the best other state (spins opposed in none of the Ni1–Ni3 pairs at 2.49 Å and all at 3.72 Å) lies 17.5 meV per Ni higher. The list leaves out further states, from +23 up."]}}